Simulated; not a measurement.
{"formula": "WSeS", "space_group": "P-6m2", "property": "point defect", "of": {"defect": "S on Se's site"}, "method": {"name": "HSE06 supercell at one k-point, with the atoms held where r²SCAN+rVV10 left them after a search in PBEsol, and corrected for its size", "program": "VASP 6.6.1, with our DFT code for the band gap and the permittivities, and pydefect 0.10.1 for the correction", "known_error": "This sort of defect wasn't checked systematically, but donors' levels deeper than 0.1 eV were 0.3 eV from measured ones on average, and anion vacancies' 0.5 eV."}, "notes": ["Charges from +2 to −2 were calculated, in a supercell of 54 atoms whose images lie 9.7 Å apart. There, at one mean-value k-point, away from Γ, VASP relaxed 15 defect structures with PBEsol, and then, with r²SCAN+rVV10, the best at each charge that the defect held. A relaxation stops, often at its first step in the second functional, once it is predicted to gain under 4 meV more in the first or 8 meV in the second, and that gain is counted. One that runs out of steps may have up to 50 meV left. The size correction (after Kumagai and Oba) uses a static permittivity of 6.0 to 14.1 by axis.", "An electron that might trap itself beside it wasn't sought. Only the nearest neighbours are listed, so longer bonds may be left out.", "The remaining notes are on the crystal's structure and ground state.", "With spin–orbit coupling a gap in r²SCAN+rVV10 is usually too narrow, so it needn't be nearer the real one than the gap without."], "caution": "The crystal's structure or ground state is in some doubt; see the notes after the results.", "structure": {"cell": {"a": 3.232, "c": 12.826}, "sites": [["W", "1a", 0, 0, 0], ["W", "1d", "1/3", "2/3", 0.5], ["Se", "2g", 0, 0, 0.3682], ["S", "2h", "1/3", "2/3", 0.1203]], "relaxed_in": "r²SCAN+rVV10", "starting_structure": "a calculated one from the Alexandria database"}, "values": {"host_band_gap_eV": 1.18, "stable_charges": [0], "transition_levels": []}, "ground_state": {"method": "r²SCAN+rVV10", "program": "our DFT code", "energy_above_hull_meV_per_atom": 13, "magnetic_order": "none"}, "notes_on_the_results": {"notes": ["VASP then ran HSE06 on one of the defect's structures and on the perfect cell, with the atoms held. Those are the states that were stable in r²SCAN or might become so, and the hybrid hasn't tested any other charge. The valence-band top is the perfect cell's highest level, moved by r²SCAN's step from its k-point to the true top, and the gap of 1.2 eV is HSE06's by our DFT code. These values leave out spin–orbit coupling, which narrows the ground state's gap by 0.11 eV.", "The defect is neutral at every Fermi level, with no level found in the gap. No positive state was found to be stable in the gap. No negative state was found to be stable in the gap.", "Counting from the valence-band top, the study from r²SCAN+rVV10's energies, in the same gap, has no level in the gap.", "At a charge of 0, it has 3 W at 2.39 Å, where Se had 3 W at 2.52 Å.", "The remaining notes are on the crystal's structure and ground state.", "The crystal's relaxation began in space group P3m1 with 6 atoms in the primitive cell, and ended within 0.03 Å of the higher symmetry of space group P-6m2.", "At its size, the gap in r²SCAN+rVV10 is typically 20 to 40% too narrow, by our tests, and can be under half the real one."]}, "run_times": {"this_property": ["Our DFT code, r²SCAN single point, 2 runs (6 atoms): 5 s (98 k-points) and 6 s (432 k-points) on 4 vCPUs (AMD EPYC).", "Our DFT code, r²SCAN single point with band energies, 3 runs (6 atoms): from 6 s (243 k-points, bands at 4 k-points) to 14 s (300 k-points, bands at 124 k-points) on 4 vCPUs (AMD EPYC), summing to 28 s.", "Our DFT code, HSE06 single point with band energies (6 atoms, 243 k-points, bands at 1 k-point): 45 s on 16 vCPUs (AMD EPYC).", "Our DFT code, HSE06 single point (6 atoms, 243 k-points): 25 s on 16 vCPUs (AMD EPYC).", "Our DFT code, r²SCAN DFPT Γ-point phonons, permittivity and Born charges with their ground state (6 atoms, 300 k-points, further k-points of its own for the field's response): 20 s on 16 vCPUs (AMD EPYC).", "pydefect, finite-size charge corrections, 12 runs: 2 to 3 s each on 4 vCPUs (Intel Xeon), summing to 27 s.", "Its runs, timed or not, include those on the perfect crystal, and the semilocal search for the defect's structures."]}}